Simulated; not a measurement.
{"material": "amorphous SiO₂/largely crystalline HfO₂ with an oxide layer of 50% V and 50% Y", "family": "dipole layers between amorphous silica and largely crystalline hafnia", "design": {"dopant": "V", "codopant": "Y", "share": 50}, "added_cations_1e14_per_cm2": {"V": 3.63, "Y": 3.63}, "method": "Learned potentials made this structure. NEP89 quenched the two films, and PET-MAD relaxed them, and then, with every mass set to 25 u, melted the middle of the stack at 5000 K, held it at 3200 K for 4.5 ps, cooled it to 1400 K in 9 ps and then to 100 K, and relaxed it. r²SCAN at 500 eV (PAW, Γ point, dipole correction) then relaxed it for up to 12 steps, towards 0.12 eV/Å. Atoms tagged 0 stayed where the potentials put them, and those tagged 2 moved as one body. The undoped stacks' and crystalline oxides' values were calculated beforehand in the DFT code, with the same PAW files. A threshold shift is the vacuum step of a blank, which is the same stack with a layer of HfO₂, less this stack's.", "check_against_measurements": "This method missed its check: for six elements, differences between mean shifts were 0.32 V off, where 0.25 was allowed and predicting no change gives 0.44. That supports a large change's direction, and not its size. The other quantities are unchecked. No measured shift was compared for V. Measured with Y alone, in other stacks: −0.14 V for 0.1 nm of its oxide, and −0.22 V for 0.7 nm (Zheng et al., IEEE Transactions on Electron Devices, 2022).", "limits": "There is no silicon channel, gate metal or fixed charge, and the layer was put at the interface by hand. The potentials have no explicit long-range electrostatics. PET-MAD's energies favour large dipoles more than r²SCAN's do, so it probably exaggerates differences between layers. The slab's free faces can set its gap. The melt's height is fixed by an assumed volume for each oxide, which the added thickness mostly repeats.", "note": "This is one small glass. Its step scatters from glass to glass by 0.6 to 1.2 V, depending on the layer, so only the mean of many is a prediction. A state's shares are as the DFT code divides it among the atoms, and another division would give other shares.", "zero_of_the_shifts": "The blank only adds HfO₂ to HfO₂, which should shift nothing, yet its vacuum step lies 0.26 ± 0.05 V from that of the stack with no layer, for an unknown cause. So the zero of these shifts is unsure by about that much, and those from the blank were mostly more negative than the measured ones. This layer's mean shift is negative from the blank and positive from the stack with no layer, so the calculation doesn't show which way it moves a threshold.", "threshold_shift_of_all_cells_V": {"mean": -0.261, "standard_error": 0.068, "cells": 127, "mean_from_the_stack_with_no_layer": 0.007}, "r2SCAN": {"vacuum_step_hafnia_less_silica_eV": -0.754, "slab_gap_eV": 2.037, "highest_filled_state_shares": {"O": 0.95, "Si": 0.0, "Hf": 0.05, "Y": 0.0, "V": 0.0}, "lowest_empty_state_shares": {"O": 0.24, "Si": 0.0, "Hf": 0.02, "Y": 0.0, "V": 0.74}, "threshold_shift_V": -0.89, "largest_force_left_eV_per_angstrom": 0.092, "dopants": {"V": {"effective_coordination_number": 3.99, "oxygen_bond_angstrom": 1.73, "share_of_its_oxygens_on_Si": 0.18, "share_of_its_oxygens_on_Hf": 0.71}, "Y": {"effective_coordination_number": 4.55, "oxygen_bond_angstrom": 2.239, "share_of_its_oxygens_on_Si": 0.38, "share_of_its_oxygens_on_Hf": 0.44}}, "Si_O_Si_bridges": 44, "oxygens_on_one_Si": 8, "O_O_bonds": 0}, "structure_from_the_learned_potentials": {"cell_angstrom": [10.5, 10.5, 30.0], "elements": "O O O O O O Si Si Si O O O Si O Si Si Si Si O O O O O Si O O O Si O O Si O O O Si O O O Si O O Si O O O O O Si Si O Si O O O O O Si O O Si O Si O Si Si Si O O Si O O O O Hf Hf O Hf Hf O O Hf O O O Hf O O O O O O O Hf O Hf O O O O O Hf Hf O O O Hf Hf Hf O Hf O Hf O O O Hf O Hf O O O O O Hf O O O O O Hf O O Hf O Hf O O O Hf O O Hf Hf O O O O O O O Y Y O O O O V Y O O O V O V V O O Y", "tags": "110011000000110100011000011101011011011011000001000010111000010101010111122221121222212121222121212221222112111121121212212111122212111111112212111111111111111111111111", "positions_angstrom": [[1.087, 6.304, 11.67], [3.521, 5.822, 10.865], [2.245, 6.961, 6.133], [9.739, 0.756, 5.346], [1.512, 0.981, 11.198], [5.857, 10.272, 10.747], [4.377, 3.445, 6.914], [8.325, 4.834, 6.694], [2.793, 5.748, 7.061], [3.972, 4.904, 6.282], [1.731, 2.239, 8.984], [9.006, 8.667, 5.674], [5.125, 9.094, 11.612], [3.835, 9.79, 12.338], [6.05, 4.673, 8.922], [8.866, 1.341, 12.828], [5.438, 9.182, 6.75], [8.047, 7.608, 6.471], [8.058, 1.578, 7.117], [3.208, 2.858, 11.066], [4.387, 8.141, 10.482], [2.16, 9.079, 7.883], [0.265, 2.458, 6.923], [9.608, 6.411, 8.705], [4.755, 3.789, 8.474], [6.667, 3.78, 10.148], [2.958, 7.418, 13.046], [0.495, 10.257, 11.357], [3.973, 8.956, 6.075], [7.732, 8.271, 15.981], [6.451, 1.424, 6.995], [7.707, 2.222, 12.056], [2.839, 4.73, 12.984], [10.213, 9.863, 7.553], [9.98, 6.338, 11.82], [9.439, 6.031, 10.292], [1.187, 9.284, 5.476], [5.702, 6.146, 9.442], [3.601, 3.235, 12.591], [9.506, 5.06, 7.807], [9.261, 7.596, 12.451], [2.608, 6.118, 12.144], [5.422, 9.258, 8.394], [1.712, 4.614, 7.533], [3.032, 2.526, 6.8], [6.487, 8.022, 6.344], [5.645, 2.652, 6.282], [4.222, 6.728, 9.726], [9.346, 2.083, 6.257], [3.34, 6.514, 8.374], [2.411, 8.58, 6.348], [6.914, 4.845, 7.541], [6.14, 8.465, 12.649], [8.411, 7.38, 8.08], [0.425, 9.443, 9.986], [9.521, 0.28, 11.769], [2.586, 1.651, 10.203], [0.404, 7.352, 8.477], [8.251, 6.157, 5.758], [1.647, 2.975, 7.555], [6.047, 0.08, 6.191], [2.621, 9.018, 13.04], [5.942, 1.275, 8.528], [6.655, 3.41, 11.722], [10.173, 9.781, 5.932], [5.186, 0.098, 9.316], [8.738, 3.546, 5.773], [3.665, 0.599, 9.604], [0.667, 8.96, 8.497], [5.232, 3.235, 12.494], [1.143, 9.252, 12.44], [2.882, 2.426, 13.758], [10.408, 9.081, 15.767], [1.99, 4.496, 23.122], [8.987, 4.49, 23.128], [0.238, 0.354, 22.83], [0.243, 7.079, 24.223], [7.364, 8.059, 20.473], [5.743, 9.451, 21.057], [7.241, 5.605, 22.843], [9.134, 5.414, 18.848], [7.241, 0.356, 22.837], [5.492, 5.936, 24.654], [0.222, 3.076, 22.639], [3.739, 1.826, 24.223], [9.134, 6.955, 20.376], [1.988, 0.686, 24.64], [7.17, 4.857, 19.207], [5.487, 3.124, 24.607], [2.867, 1.685, 19.163], [1.998, 8.379, 24.586], [3.757, 8.328, 22.634], [0.234, 1.828, 24.222], [7.564, 6.319, 14.607], [3.748, 7.081, 24.222], [5.44, 4.133, 20.869], [8.994, 8.376, 24.6], [0.655, 4.694, 18.884], [1.994, 5.939, 24.646], [1.982, 3.126, 24.589], [5.493, 9.741, 23.118], [0.337, 8.095, 20.529], [8.99, 0.681, 24.648], [3.742, 0.356, 22.828], [5.498, 8.378, 24.598], [7.424, 3.17, 20.407], [8.884, 0.542, 19.478], [5.493, 4.49, 23.13], [9.028, 3.244, 18.886], [3.727, 2.94, 20.486], [1.96, 3.744, 20.992], [5.24, 5.407, 19.04], [5.484, 0.681, 24.645], [9.052, 4.452, 21.011], [1.969, 9.649, 20.993], [7.237, 1.827, 24.23], [8.95, 1.828, 21.023], [8.989, 9.74, 23.12], [5.529, 7.049, 20.282], [8.996, 5.934, 24.652], [3.747, 3.077, 22.641], [2.516, 9.672, 14.517], [3.745, 5.603, 22.838], [1.861, 10.46, 19.091], [0.394, 1.45, 19.306], [6.965, 1.476, 19.287], [10.343, 7.026, 17.92], [8.98, 3.124, 24.605], [7.235, 3.074, 22.645], [1.991, 9.745, 23.114], [10.307, 9.501, 18.985], [0.239, 5.602, 22.837], [3.458, 7.919, 20.351], [5.022, 1.346, 20.716], [0.037, 3.113, 20.495], [9.824, 5.124, 13.043], [1.956, 10.454, 17.051], [1.95, 8.341, 18.952], [1.77, 6.358, 17.784], [1.896, 6.908, 20.991], [0.237, 8.327, 22.637], [7.245, 7.081, 24.229], [9.143, 8.776, 17.383], [7.247, 8.325, 22.639], [0.526, 2.502, 16.106], [1.93, 4.89, 16.418], [7.266, 9.55, 19.105], [8.947, 9.51, 21.025], [8.237, 0.423, 14.038], [4.209, 9.873, 19.075], [1.808, 3.123, 17.727], [1.157, 3.583, 14.362], [8.838, 0.304, 17.342], [7.204, 4.804, 12.408], [8.488, 5.298, 16.812], [9.997, 2.227, 13.582], [5.631, 0.09, 19.759], [7.926, 8.641, 13.74], [3.537, 6.518, 18.804], [8.056, 3.635, 14.781], [3.924, 3.931, 18.715], [1.626, 9.234, 15.924], [2.207, 7.723, 16.313], [8.179, 4.948, 13.805], [7.345, 6.522, 16.608], [5.819, 5.973, 17.035], [7.823, 7.239, 18.233], [9.07, 1.768, 15.772]]}, "structure_after_r2SCAN": {"cell_angstrom": [10.5, 10.5, 30.0], "elements": "O O O O O O Si Si Si O O O Si O Si Si Si Si O O O O O Si O O O Si O O Si O O O Si O O O Si O O Si O O O O O Si Si O Si O O O O O Si O O Si O Si O Si Si Si O O Si O O O O Hf Hf O Hf Hf O O Hf O O O Hf O O O O O O O Hf O Hf O O O O O Hf Hf O O O Hf Hf Hf O Hf O Hf O O O Hf O Hf O O O O O Hf O O O O O Hf O O Hf O Hf O O O Hf O O Hf Hf O O O O O O O Y Y O O O O V Y O O O V O V V O O Y", "tags": "110011000000110100011000011101011011011011000001000010111000010101010111122221121222212121222121212221222112111121121212212111122212111111112212111111111111111111111111", "positions_angstrom": [[1.099, 6.237, 11.702], [3.52, 5.794, 10.846], [2.245, 6.961, 6.133], [9.739, 0.756, 5.346], [1.532, 0.962, 11.2], [5.853, 10.267, 10.739], [4.377, 3.445, 6.914], [8.325, 4.834, 6.694], [2.793, 5.748, 7.061], [3.972, 4.904, 6.282], [1.731, 2.239, 8.984], [9.006, 8.667, 5.674], [5.143, 9.068, 11.594], [3.869, 9.757, 12.351], [6.05, 4.673, 8.922], [8.876, 1.309, 12.818], [5.438, 9.182, 6.75], [8.047, 7.608, 6.471], [8.058, 1.578, 7.117], [3.206, 2.852, 11.059], [4.373, 8.134, 10.468], [2.16, 9.079, 7.883], [0.265, 2.458, 6.923], [9.608, 6.411, 8.705], [4.755, 3.789, 8.474], [6.675, 3.763, 10.13], [2.994, 7.37, 13.039], [0.526, 10.232, 11.361], [3.973, 8.956, 6.075], [7.751, 8.223, 15.957], [6.451, 1.424, 6.995], [7.736, 2.192, 12.019], [2.894, 4.692, 12.984], [10.213, 9.863, 7.553], [9.99, 6.302, 11.833], [9.461, 6.024, 10.29], [1.187, 9.284, 5.476], [5.703, 6.142, 9.444], [3.62, 3.192, 12.589], [9.506, 5.06, 7.807], [9.299, 7.579, 12.46], [2.63, 6.068, 12.145], [5.422, 9.258, 8.394], [1.712, 4.614, 7.533], [3.032, 2.526, 6.8], [6.487, 8.022, 6.344], [5.645, 2.652, 6.282], [4.22, 6.715, 9.726], [9.346, 2.083, 6.257], [3.34, 6.514, 8.374], [2.411, 8.58, 6.348], [6.914, 4.845, 7.541], [6.171, 8.411, 12.598], [8.411, 7.38, 8.08], [0.428, 9.441, 9.98], [9.554, 0.244, 11.777], [2.588, 1.645, 10.2], [0.404, 7.352, 8.477], [8.251, 6.157, 5.758], [1.647, 2.975, 7.555], [6.047, 0.08, 6.191], [2.657, 8.968, 13.037], [5.942, 1.275, 8.528], [6.666, 3.366, 11.701], [10.173, 9.781, 5.932], [5.182, 0.098, 9.312], [8.738, 3.546, 5.773], [3.66, 0.595, 9.588], [0.667, 8.96, 8.497], [5.249, 3.143, 12.468], [1.193, 9.201, 12.406], [2.892, 2.385, 13.751], [10.423, 9.032, 15.747], [1.958, 4.476, 23.101], [8.955, 4.469, 23.108], [0.206, 0.334, 22.81], [0.211, 7.059, 24.203], [7.33, 8.039, 20.472], [5.701, 9.425, 21.032], [7.209, 5.584, 22.823], [9.098, 5.372, 18.829], [7.209, 0.335, 22.817], [5.46, 5.915, 24.634], [0.19, 3.056, 22.619], [3.707, 1.806, 24.202], [9.094, 6.929, 20.355], [1.956, 0.666, 24.62], [7.145, 4.815, 19.174], [5.455, 3.104, 24.587], [2.845, 1.633, 19.184], [1.966, 8.359, 24.566], [3.725, 8.308, 22.614], [0.202, 1.807, 24.202], [7.54, 6.274, 14.591], [3.716, 7.061, 24.202], [5.409, 4.114, 20.849], [8.962, 8.356, 24.58], [0.627, 4.645, 18.865], [1.962, 5.919, 24.626], [1.95, 3.106, 24.569], [5.461, 9.721, 23.098], [0.3, 8.057, 20.521], [8.958, 0.661, 24.627], [3.711, 0.335, 22.808], [5.466, 8.357, 24.577], [7.385, 3.136, 20.39], [8.855, 0.512, 19.456], [5.461, 4.47, 23.11], [8.999, 3.206, 18.866], [3.699, 2.908, 20.474], [1.931, 3.711, 20.964], [5.213, 5.376, 19.024], [5.453, 0.661, 24.625], [9.016, 4.42, 20.987], [1.947, 9.614, 20.971], [7.205, 1.807, 24.21], [8.914, 1.8, 20.993], [8.957, 9.72, 23.1], [5.516, 7.014, 20.272], [8.964, 5.914, 24.631], [3.715, 3.056, 22.621], [2.53, 9.591, 14.52], [3.713, 5.583, 22.818], [1.823, 10.416, 19.081], [0.371, 1.423, 19.281], [6.947, 1.45, 19.247], [10.33, 6.98, 17.909], [8.949, 3.104, 24.585], [7.203, 3.054, 22.624], [1.959, 9.725, 23.094], [10.282, 9.462, 18.972], [0.208, 5.582, 22.817], [3.43, 7.881, 20.358], [5.021, 1.323, 20.698], [0.005, 3.086, 20.48], [9.783, 5.089, 13.027], [1.958, 10.409, 17.037], [1.922, 8.3, 18.949], [1.744, 6.284, 17.807], [1.863, 6.868, 20.979], [0.205, 8.306, 22.617], [7.214, 7.061, 24.209], [9.146, 8.73, 17.369], [7.215, 8.305, 22.619], [0.506, 2.446, 16.099], [1.907, 4.824, 16.421], [7.229, 9.516, 19.081], [8.915, 9.484, 21.004], [8.226, 0.391, 14.013], [4.208, 9.858, 19.032], [1.798, 3.049, 17.726], [1.171, 3.524, 14.384], [8.835, 0.259, 17.311], [7.169, 4.769, 12.4], [8.476, 5.268, 16.781], [9.995, 2.199, 13.574], [5.612, 0.066, 19.728], [7.932, 8.608, 13.735], [3.518, 6.49, 18.81], [8.014, 3.584, 14.767], [3.891, 3.9, 18.703], [1.635, 9.169, 15.931], [2.193, 7.653, 16.329], [8.146, 4.902, 13.8], [7.325, 6.492, 16.608], [5.794, 5.946, 17.024], [7.8, 7.211, 18.21], [9.055, 1.722, 15.765]]}, "run_times": ["melt and quench of 2 cells with the learned potential PET-MAD, 64 runs (168 atoms): 2,280 to 5,525 s each on 4 vCPUs (AMD EPYC, Intel Xeon).", "r²SCAN relaxation, 128 runs (168 atoms): 89 to 735 s each on 16 vCPUs (AMD EPYC, Intel Xeon).", "HSE06 single point, 4 runs (168 atoms): 454 to 712 s each on 16 vCPUs (AMD EPYC)."]}